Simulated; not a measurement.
{"formula": "NpHO", "space_group": "R-3m", "property": "Bader charges", "method": {"name": "r²SCAN, with Bader's analysis of the density", "program": "our DFT code", "known_error": "In our tests on over 100 crystals, our DFT code's and VASP's mean charges of an element differed by 0.01 e in the median, and by about 0.3 e at most, in perchlorates, where our DFT code's match a calculation with all the electrons."}, "notes": ["A Bader charge is not an oxidation state: in a salt it's usually smaller, and in an alloy it also counts how the atoms share the space.", "Our own script averages the atoms' charges, and gives any maximum of the density on a bond between two like atoms of a non-metal or metalloid to those atoms.", "The values leave out spin–orbit coupling.", "The remaining notes are on the crystal's structure and ground state.", "A partly filled 5f shell has several states in r²SCAN, and a calculation can end in one that is up to 0.1 eV per atom above the lowest, with another gap and another ranking of the magnetic orders.", "The ground state's moments on neptunium are the spins alone, without the orbital moments that spin–orbit coupling brings. The real moments on neptunium, and their order, may be quite different, or they may vanish.", "r²SCAN puts the filled 5f levels of neptunium too high and the empty ones too low, so the real gap may be much wider than r²SCAN's.", "With spin–orbit coupling a gap in r²SCAN is usually too narrow, so it needn't be nearer the real one than the gap without.", "r²SCAN can choose the wrong magnetic order, or give one to a crystal that really has none."], "caution": "The crystal's structure or ground state is in some doubt; see the notes after the results.", "structure": {"cell": {"a": 3.898, "c": 19.152}, "sites": [["Np", "6c", 0, 0, 0.2458], ["O", "6c", 0, 0, 0.1207], ["H", "6c", 0, 0, 0.3697]], "relaxed_in": "r²SCAN", "starting_structure": "a calculated one, made by putting other elements into a structure from the Materials Project or the Crystallography Open Database and relaxing it with the learned potential PET-OMat"}, "values": {"mean_charges_e": {"Np": 2.03, "O": -1.35, "H": -0.68}, "mean_basin_volumes_Å3": {"Np": 19.6, "O": 13.4, "H": 9.0}}, "ground_state": {"method": "r²SCAN", "program": "our DFT code", "energy_above_hull_meV_per_atom": 0, "magnetic_order": "antiferromagnetic"}, "notes_on_the_results": {"notes": ["The remaining notes are on the crystal's structure and ground state.", "In its magnetic order, a distortion strains the crystal by up to 0.6% and shifts atoms by up to 0.05 Å, which is averaged out in the structure that is given."]}, "run_times": {"this_property": ["Our DFT code, r²SCAN single point with Bader charges (12 atoms, 256 k-points, spin-polarised): 21 s on 16 vCPUs (Intel Xeon)."]}}